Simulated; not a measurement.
{"material": "amorphous Be₀.₈Hf₀.₂O₁.₂ on GaN", "family": "amorphous insulators on GaN and silicon carbide", "design": {"channel": "GaN", "host": "Be", "guest": "Hf", "share": 0.2, "nitrogen": 0}, "what": "one periodic stack of amorphous Be₀.₈Hf₀.₂O₁.₂ and GaN(0001), with two interfaces", "formula": "Be52Ga120Hf13H18N120O87", "method": "Quenched from the melt with the learned potential PET-MAD, and partly relaxed in r²SCAN with the channel's inner planes held. The barriers use this stack's line-up, HSE06 edges for the channel, and dielectric-dependent PBE0 edges for the vibrating glass. The channel is two mirrored halves, whose backs are capped with hydrogen and face each other across a gap.", "check_against_measurements": {"summary": "Barriers for holes were compared with 18 photoemission values from three groups, mostly of simple oxides on GaN. A change of insulator within one group's values was 0.63 eV off, against 1.03 eV for predicting no change, but among the metal oxides alone it was hardly better than predicting no change. Barriers for electrons failed the same check (1.6 eV off, no better than no change), and oxynitrides, the interface's own dipole and the other properties are unchecked.", "properties": {"barrier for holes": {"bar": "missed, with an error in a change of 0.63 eV, where 0.5 was allowed and predicting no change gives 1.03", "least_change_taken_as_resolved": "0.65 eV"}}, "failed": {"barrier for electrons": "an error in a change of 1.63 eV, against a bar of 0.50 and 1.60 for predicting no change"}}, "known_limit": "Against 12 measured cases on GaN and SiC, ten of this method's conduction edges were within about 0.8 eV, as often high as low. MgO's was about 3 eV too low, and that of an oxide of Al and Ti 1.5 eV too high. So a change in the barrier for electrons between insulators was no better than predicting none.", "caveats": ["By our own rule, a cell is partly crystallised if its cations' strongest Bragg peak is over half a perfect crystal's. Glassy ones have 0.15 to 0.4 of it, and some lie between.", "The hybrid's gaps of these glasses can miss those of real films by about 2 eV either way. Silica's is 9.9 eV against a measured 8.9 (Afanas'ev and Stesmans, 2000), and MgO's barriers on GaN are 2.3 eV for holes and 0.1 for electrons, against a measured 1.2 and 2.8 (Supardan and colleagues, 2019)."], "quench_ps": 14.1, "partly_crystallised": false, "strongest_bragg_peak_of_the_cations": 0.129, "barriers_ev": {"electrons": 2.721, "holes": 1.54}, "r2scan_gap_at_one_k_point_ev": 2.15, "largest_force_left_ev_angstrom": 0.08, "structure_from_learned_potential": {"lattice_angstrom": [[9.567, 5.524, 0.0], [-9.567, 5.524, 0.0], [0.0, 0.0, 44.847]], "sites_fractional": [["Ga", 0.9895, 0.4899, 0.6253], ["Ga", 0.1646, 0.8309, 0.625], ["Ga", 0.0034, 0.9999, 0.6274], ["Ga", 0.1669, 0.3302, 0.6242], ["Ga", 0.3355, 0.6593, 0.6277], ["Ga", 0.3337, 0.1642, 0.6253], ["Ga", 0.4971, 0.4929, 0.6236], ["Ga", 0.6615, 0.8312, 0.6255], ["Ga", 0.4957, 0.9969, 0.6252], ["Ga", 0.6611, 0.3318, 0.6218], ["Ga", 0.827, 0.6695, 0.6251], ["Ga", 0.8274, 0.1623, 0.6261], ["N", 0.1648, 0.6594, 0.6143], ["N", 0.3302, 0.9955, 0.6106], ["N", 0.1658, 0.1631, 0.6112], ["N", 0.3315, 0.4971, 0.6106], ["N", 0.4945, 0.8284, 0.6114], ["N", 0.4945, 0.3279, 0.6089], ["N", 0.6601, 0.6651, 0.6108], ["N", 0.8337, 0.9973, 0.6131], ["N", 0.6634, 0.1632, 0.6103], ["N", 0.831, 0.5041, 0.6106], ["N", 0.9984, 0.8327, 0.6115], ["N", 0.9966, 0.3263, 0.6116], ["Ga", 0.1672, 0.6657, 0.5688], ["Ga", 0.3334, 0.9998, 0.5675], ["Ga", 0.1666, 0.1658, 0.5677], ["Ga", 0.3333, 0.5002, 0.5674], ["Ga", 0.499, 0.8323, 0.5679], ["Ga", 0.4988, 0.3323, 0.5664], ["Ga", 0.6659, 0.6666, 0.5674], ["Ga", 0.834, 0.9998, 0.5685], ["Ga", 0.6662, 0.1656, 0.5673], ["Ga", 0.8335, 0.5014, 0.5673], ["Ga", 1.0, 0.8338, 0.5679], ["Ga", 0.9994, 0.332, 0.5678], ["N", 0.0, 0.5, 0.5534], ["N", 0.1667, 0.8333, 0.5534], ["N", 0.0, 0.0, 0.5534], ["N", 0.1667, 0.3333, 0.5534], ["N", 0.3333, 0.6667, 0.5534], ["N", 0.3333, 0.1667, 0.5534], ["N", 0.5, 0.5, 0.5534], ["N", 0.6667, 0.8333, 0.5534], ["N", 0.5, 0.0, 0.5534], ["N", 0.6667, 0.3333, 0.5534], ["N", 0.8333, 0.6667, 0.5534], ["N", 0.8333, 0.1667, 0.5534], ["Ga", 0.0, 0.5, 0.5098], ["Ga", 0.1667, 0.8333, 0.5098], ["Ga", 0.0, 0.0, 0.5098], ["Ga", 0.1667, 0.3333, 0.5098], ["Ga", 0.3333, 0.6667, 0.5098], ["Ga", 0.3333, 0.1667, 0.5098], ["Ga", 0.5, 0.5, 0.5098], ["Ga", 0.6667, 0.8333, 0.5098], ["Ga", 0.5, 0.0, 0.5098], ["Ga", 0.6667, 0.3333, 0.5098], ["Ga", 0.8333, 0.6667, 0.5098], ["Ga", 0.8333, 0.1667, 0.5098], ["N", 0.1667, 0.6667, 0.4955], ["N", 0.3333, 1.0, 0.4955], ["N", 0.1667, 0.1667, 0.4955], ["N", 0.3333, 0.5, 0.4955], ["N", 0.5, 0.8333, 0.4955], ["N", 0.5, 0.3333, 0.4955], ["N", 0.6667, 0.6667, 0.4955], ["N", 0.8333, 1.0, 0.4955], ["N", 0.6667, 0.1667, 0.4955], ["N", 0.8333, 0.5, 0.4955], ["N", 0.0, 0.8333, 0.4955], ["N", 1.0, 0.3333, 0.4955], ["Ga", 0.1667, 0.6667, 0.4519], ["Ga", 0.3333, 1.0, 0.4519], ["Ga", 0.1667, 0.1667, 0.4519], ["Ga", 0.3333, 0.5, 0.4519], ["Ga", 0.5, 0.8333, 0.4519], ["Ga", 0.5, 0.3333, 0.4519], ["Ga", 0.6667, 0.6667, 0.4519], ["Ga", 0.8333, 1.0, 0.4519], ["Ga", 0.6667, 0.1667, 0.4519], ["Ga", 0.8333, 0.5, 0.4519], ["Ga", 0.0, 0.8333, 0.4519], ["Ga", 1.0, 0.3333, 0.4519], ["N", 0.0, 0.5, 0.4376], ["N", 0.1667, 0.8333, 0.4376], ["N", 0.0, 0.0, 0.4376], ["N", 0.1667, 0.3333, 0.4376], ["N", 0.3333, 0.6667, 0.4376], ["N", 0.3333, 0.1667, 0.4376], ["N", 0.5, 0.5, 0.4376], ["N", 0.6667, 0.8333, 0.4376], ["N", 0.5, 0.0, 0.4376], ["N", 0.6667, 0.3333, 0.4376], ["N", 0.8333, 0.6667, 0.4376], ["N", 0.8333, 0.1667, 0.4376], ["Ga", 0.0, 0.5, 0.394], ["Ga", 0.1667, 0.8333, 0.394], ["Ga", 0.0, 0.0, 0.394], ["Ga", 0.1667, 0.3333, 0.394], ["Ga", 0.3333, 0.6667, 0.394], ["Ga", 0.3333, 0.1667, 0.394], ["Ga", 0.5, 0.5, 0.394], ["Ga", 0.6667, 0.8333, 0.394], ["Ga", 0.5, 0.0, 0.394], ["Ga", 0.6667, 0.3333, 0.394], ["Ga", 0.8333, 0.6667, 0.394], ["Ga", 0.8333, 0.1667, 0.394], ["N", 0.1667, 0.6667, 0.3797], ["N", 0.3333, 1.0, 0.3797], ["N", 0.1667, 0.1667, 0.3797], ["N", 0.3333, 0.5, 0.3797], ["N", 0.5, 0.8333, 0.3797], ["N", 0.5, 0.3333, 0.3797], ["N", 0.6667, 0.6667, 0.3797], ["N", 0.8333, 1.0, 0.3797], ["N", 0.6667, 0.1667, 0.3797], ["N", 0.8333, 0.5, 0.3797], ["N", 0.0, 0.8333, 0.3797], ["N", 1.0, 0.3333, 0.3797], ["H", 0.3333, 1.0, 0.357], ["H", 0.1667, 0.1667, 0.357], ["H", 0.3333, 0.5, 0.357], ["H", 0.5, 0.8333, 0.357], ["H", 0.6667, 0.6667, 0.357], ["H", 0.6667, 0.1667, 0.357], ["H", 0.8333, 0.5, 0.357], ["H", 0.0, 0.8333, 0.357], ["H", 1.0, 0.3333, 0.357], ["Ga", 0.0035, 0.5035, 0.9996], ["Ga", 0.162, 0.8369, 0.0003], ["Ga", 0.9976, 0.0001, 0.0004], ["Ga", 0.1752, 0.3323, 0.9985], ["Ga", 0.3344, 0.6645, 1.0], ["Ga", 0.3421, 0.1672, 0.0], ["Ga", 0.501, 0.5009, 0.0006], ["Ga", 0.6653, 0.8304, 0.001], ["Ga", 0.4997, 0.9953, 0.0018], ["Ga", 0.6702, 0.3283, 0.9995], ["Ga", 0.8303, 0.6656, 0.9975], ["Ga", 0.8337, 0.1649, 0.0012], ["N", 0.1691, 0.6711, 0.0135], ["N", 0.3316, 0.9976, 0.0146], ["N", 0.1706, 0.1639, 0.0134], ["N", 0.3342, 0.4994, 0.0152], ["N", 0.4983, 0.8294, 0.0149], ["N", 0.5061, 0.3355, 0.0141], ["N", 0.6678, 0.6644, 0.0149], ["N", 0.8325, 0.9988, 0.0151], ["N", 0.6673, 0.1632, 0.0157], ["N", 0.8337, 0.4998, 0.0129], ["N", 0.9937, 0.8311, 0.0143], ["N", 0.0059, 0.3354, 0.0125], ["Ga", 0.1674, 0.6675, 0.0575], ["Ga", 0.3328, 0.9997, 0.058], ["Ga", 0.1674, 0.1666, 0.0574], ["Ga", 0.3336, 0.5, 0.058], ["Ga", 0.4997, 0.8325, 0.0582], ["Ga", 0.5013, 0.3341, 0.0577], ["Ga", 0.6672, 0.6661, 0.0578], ["Ga", 0.8331, 0.9996, 0.0582], ["Ga", 0.6669, 0.1665, 0.0584], ["Ga", 0.833, 0.5004, 0.0571], ["Ga", 0.9984, 0.8325, 0.0577], ["Ga", 0.0016, 0.3341, 0.0571], ["N", 0.0, 0.5, 0.0722], ["N", 0.1667, 0.8333, 0.0722], ["N", 0.0, 0.0, 0.0722], ["N", 0.1667, 0.3333, 0.0722], ["N", 0.3333, 0.6667, 0.0722], ["N", 0.3333, 0.1667, 0.0722], ["N", 0.5, 0.5, 0.0722], ["N", 0.6667, 0.8333, 0.0722], ["N", 0.5, 0.0, 0.0722], ["N", 0.6667, 0.3333, 0.0722], ["N", 0.8333, 0.6667, 0.0722], ["N", 0.8333, 0.1667, 0.0722], ["Ga", 0.0, 0.5, 0.1158], ["Ga", 0.1667, 0.8333, 0.1158], ["Ga", 0.0, 0.0, 0.1158], ["Ga", 0.1667, 0.3333, 0.1158], ["Ga", 0.3333, 0.6667, 0.1158], ["Ga", 0.3333, 0.1667, 0.1158], ["Ga", 0.5, 0.5, 0.1158], ["Ga", 0.6667, 0.8333, 0.1158], ["Ga", 0.5, 0.0, 0.1158], ["Ga", 0.6667, 0.3333, 0.1158], ["Ga", 0.8333, 0.6667, 0.1158], ["Ga", 0.8333, 0.1667, 0.1158], ["N", 0.1667, 0.6667, 0.1301], ["N", 0.3333, 1.0, 0.1301], ["N", 0.1667, 0.1667, 0.1301], ["N", 0.3333, 0.5, 0.1301], ["N", 0.5, 0.8333, 0.1301], ["N", 0.5, 0.3333, 0.1301], ["N", 0.6667, 0.6667, 0.1301], ["N", 0.8333, 1.0, 0.1301], ["N", 0.6667, 0.1667, 0.1301], ["N", 0.8333, 0.5, 0.1301], ["N", 0.0, 0.8333, 0.1301], ["N", 1.0, 0.3333, 0.1301], ["Ga", 0.1667, 0.6667, 0.1737], ["Ga", 0.3333, 1.0, 0.1737], ["Ga", 0.1667, 0.1667, 0.1737], ["Ga", 0.3333, 0.5, 0.1737], ["Ga", 0.5, 0.8333, 0.1737], ["Ga", 0.5, 0.3333, 0.1737], ["Ga", 0.6667, 0.6667, 0.1737], ["Ga", 0.8333, 1.0, 0.1737], ["Ga", 0.6667, 0.1667, 0.1737], ["Ga", 0.8333, 0.5, 0.1737], ["Ga", 0.0, 0.8333, 0.1737], ["Ga", 1.0, 0.3333, 0.1737], ["N", 0.0, 0.5, 0.188], ["N", 0.1667, 0.8333, 0.188], ["N", 0.0, 0.0, 0.188], ["N", 0.1667, 0.3333, 0.188], ["N", 0.3333, 0.6667, 0.188], ["N", 0.3333, 0.1667, 0.188], ["N", 0.5, 0.5, 0.188], ["N", 0.6667, 0.8333, 0.188], ["N", 0.5, 0.0, 0.188], ["N", 0.6667, 0.3333, 0.188], ["N", 0.8333, 0.6667, 0.188], ["N", 0.8333, 0.1667, 0.188], ["Ga", 0.0, 0.5, 0.2316], ["Ga", 0.1667, 0.8333, 0.2316], ["Ga", 0.0, 0.0, 0.2316], ["Ga", 0.1667, 0.3333, 0.2316], ["Ga", 0.3333, 0.6667, 0.2316], ["Ga", 0.3333, 0.1667, 0.2316], ["Ga", 0.5, 0.5, 0.2316], ["Ga", 0.6667, 0.8333, 0.2316], ["Ga", 0.5, 0.0, 0.2316], ["Ga", 0.6667, 0.3333, 0.2316], ["Ga", 0.8333, 0.6667, 0.2316], ["Ga", 0.8333, 0.1667, 0.2316], ["N", 0.1667, 0.6667, 0.2459], ["N", 0.3333, 1.0, 0.2459], ["N", 0.1667, 0.1667, 0.2459], ["N", 0.3333, 0.5, 0.2459], ["N", 0.5, 0.8333, 0.2459], ["N", 0.5, 0.3333, 0.2459], ["N", 0.6667, 0.6667, 0.2459], ["N", 0.8333, 1.0, 0.2459], ["N", 0.6667, 0.1667, 0.2459], ["N", 0.8333, 0.5, 0.2459], ["N", 0.0, 0.8333, 0.2459], ["N", 1.0, 0.3333, 0.2459], ["H", 0.3333, 1.0, 0.2687], ["H", 0.1667, 0.1667, 0.2687], ["H", 0.3333, 0.5, 0.2687], ["H", 0.5, 0.8333, 0.2687], ["H", 0.6667, 0.6667, 0.2687], ["H", 0.6667, 0.1667, 0.2687], ["H", 0.8333, 0.5, 0.2687], ["H", 0.0, 0.8333, 0.2687], ["H", 1.0, 0.3333, 0.2687], ["Hf", 0.3663, 0.3049, 0.9314], ["O", 0.6783, 0.2849, 0.9594], ["O", 0.9837, 0.7013, 0.7748], ["Be", 0.7938, 0.0131, 0.8859], ["Be", 0.512, 0.9715, 0.9294], ["O", 0.9773, 0.2273, 0.7132], ["Be", 0.3899, 0.5825, 0.7948], ["Be", 0.8178, 0.1741, 0.7049], ["O", 0.5053, 0.904, 0.7638], ["Be", 0.5105, 0.7358, 0.689], ["O", 0.3197, 0.035, 0.7736], ["Be", 0.633, 0.8325, 0.9275], ["O", 0.9052, 0.5833, 0.9115], ["O", 0.8488, 0.464, 0.7488], ["Be", 0.5403, 0.1128, 0.8805], ["Be", 0.5314, 0.9469, 0.7292], ["Hf", 0.063, 0.6161, 0.7465], ["O", 0.4359, 0.6226, 0.7614], ["Be", 0.3548, 0.4467, 0.6793], ["O", 0.659, 0.3398, 0.6623], ["O", 0.8938, 0.9996, 0.8124], ["O", 0.4935, 0.0034, 0.9616], ["O", 0.1846, 0.171, 0.8077], ["Be", 0.7708, 0.644, 0.8361], ["O", 0.2495, 0.1611, 0.9047], ["Be", 0.524, 0.1542, 0.9489], ["O", 0.5454, 0.1127, 0.9145], ["O", 0.3362, 0.3934, 0.713], ["Be", 0.6183, 0.2024, 0.7292], ["Be", 0.8633, 0.0344, 0.946], ["Be", 0.6757, 0.7213, 0.8788], ["O", 0.6594, 0.8055, 0.9612], ["O", 0.7766, 0.1511, 0.6667], ["O", 0.4744, 0.9692, 0.8644], ["Be", 0.6498, 0.6621, 0.9486], ["Be", 0.9279, 0.3274, 0.8853], ["O", 0.3717, 0.4461, 0.808], ["Hf", 0.7164, 0.4392, 0.887], ["Be", 0.4968, 0.5564, 0.898], ["O", 0.7283, 0.8812, 0.8645], ["O", 0.8219, 0.5522, 0.8208], ["Hf", 0.7316, 0.4188, 0.7836], ["Be", 0.6236, 0.8955, 0.7812], ["O", 0.7345, 0.7364, 0.8179], ["Be", 0.0071, 0.3776, 0.7939], ["Be", 0.456, 0.1916, 0.7735], ["O", 0.1977, 0.703, 0.9187], ["Hf", 0.1939, 0.9886, 0.821], ["O", 0.5126, 0.6358, 0.8669], ["O", 0.8918, 0.4389, 0.8651], ["O", 0.4905, 0.4602, 0.6639], ["Be", 0.7616, 0.9172, 0.7297], ["O", 0.1444, 0.2409, 0.7513], ["Hf", 0.3313, 0.0044, 0.6917], ["Be", 0.4211, 0.3531, 0.7955], ["O", 0.284, 0.8665, 0.8136], ["O", 0.9353, 0.4355, 0.6644], ["O", 0.621, 0.8926, 0.8152], ["O", 0.3247, 0.6346, 0.9589], ["Be", 0.2326, 0.3441, 0.8232], ["Be", 0.0602, 0.3145, 0.7427], ["O", 0.342, 0.1497, 0.6659], ["Be", 0.4891, 0.2324, 0.84], ["Be", 0.7823, 0.4595, 0.7183], ["Be", 0.2208, 0.4108, 0.8856], ["O", 0.1454, 0.5934, 0.7052], ["O", 0.4264, 0.7826, 0.7137], ["O", 0.7713, 0.9768, 0.9181], ["Be", 0.1099, 0.1316, 0.7769], ["O", 0.2372, 0.3469, 0.9593], ["Be", 0.1911, 0.9941, 0.748], ["O", 0.9832, 0.0021, 0.9588], ["O", 0.0585, 0.9786, 0.7672], ["O", 0.8681, 0.3679, 0.8038], ["Hf", 0.9885, 0.815, 0.6935], ["Hf", 0.0897, 0.6215, 0.8792], ["Be", 0.2389, 0.17, 0.8707], ["Be", 0.0425, 0.9145, 0.9438], ["O", 0.4217, 0.3246, 0.7613], ["O", 0.1623, 0.8537, 0.8705], ["O", 0.2015, 0.3338, 0.665], ["O", 0.6348, 0.4461, 0.712], ["O", 0.6034, 0.2598, 0.8633], ["O", 0.6336, 0.691, 0.9137], ["Be", 0.6437, 0.9953, 0.6777], ["O", 0.0097, 0.5443, 0.9591], ["Be", 0.7736, 0.3059, 0.6744], ["Be", 0.5867, 0.4102, 0.6792], ["O", 0.9838, 0.8512, 0.9126], ["Hf", 0.5386, 0.5338, 0.7387], ["Be", 0.2407, 0.7082, 0.824], ["O", 0.3593, 0.6739, 0.8153], ["Be", 0.7732, 0.2329, 0.9436], ["O", 0.8853, 0.1675, 0.8726], ["O", 0.8186, 0.7219, 0.6646], ["O", 0.0819, 0.0318, 0.861], ["Be", 0.9097, 0.4723, 0.831], ["Be", 0.8841, 0.7035, 0.9258], ["Be", 0.9128, 0.4732, 0.933], ["O", 0.6472, 0.849, 0.6673], ["O", 0.3398, 0.4766, 0.9109], ["O", 0.5393, 0.4181, 0.9045], ["O", 0.4009, 0.186, 0.9599], ["O", 0.4869, 0.8294, 0.9184], ["O", 0.4996, 0.5208, 0.959], ["O", 0.2849, 0.7225, 0.8618], ["O", 0.1583, 0.8415, 0.6665], ["O", 0.4887, 0.9785, 0.6664], ["O", 0.8361, 0.1521, 0.96], ["Be", 0.3405, 0.7212, 0.9303], ["Be", 0.1097, 0.6973, 0.9459], ["O", 0.0002, 0.8239, 0.8204], ["O", 0.7388, 0.8798, 0.7626], ["Be", 0.01, 0.5449, 0.6881], ["O", 0.6944, 0.5837, 0.7677], ["O", 0.3385, 0.1343, 0.8494], ["O", 0.8464, 0.3306, 0.9163], ["O", 0.5931, 0.6754, 0.706], ["Hf", 0.4935, 0.7919, 0.8496], ["Hf", 0.1277, 0.1883, 0.6968], ["O", 0.0632, 0.4334, 0.7613], ["Be", 0.3974, 0.741, 0.7521], ["O", 0.0706, 0.614, 0.828], ["Hf", 0.8684, 0.8106, 0.783], ["Hf", 0.0049, 0.1479, 0.841], ["O", 0.0983, 0.4422, 0.8862], ["O", 0.6053, 0.2368, 0.7615], ["Be", 0.7288, 0.77, 0.6863], ["O", 0.2564, 0.7396, 0.7619], ["O", 0.7552, 0.2818, 0.7093], ["O", 0.0789, 0.3251, 0.8156], ["O", 0.8507, 0.8647, 0.712], ["O", 0.5163, 0.2947, 0.8076], ["O", 0.1167, 0.8327, 0.9592], ["O", 0.2168, 0.3056, 0.8597], ["O", 0.3645, 0.6266, 0.6697], ["O", 0.1542, 0.8727, 0.7227], ["Be", 0.2963, 0.6661, 0.6968], ["Be", 0.3399, 0.8909, 0.7795], ["Be", 0.0749, 0.9168, 0.8841], ["Be", 0.2984, 0.2766, 0.7392], ["Be", 0.7511, 0.8833, 0.8281], ["O", 0.6944, 0.0061, 0.7143], ["O", 0.7447, 0.6193, 0.8695], ["O", 0.4892, 0.0615, 0.72], ["O", 0.7982, 0.6638, 0.9558], ["Be", 0.3422, 0.5088, 0.9488], ["O", 0.2478, 0.1239, 0.7214], ["Be", 0.9927, 0.6847, 0.8106], ["O", 0.0356, 0.0193, 0.6698], ["O", 0.9291, 0.6091, 0.7048], ["Be", 0.3134, 0.8783, 0.8666]]}, "structure_after_r2scan": {"lattice_angstrom": [[9.567, 5.524, 0.0], [-9.567, 5.524, 0.0], [0.0, 0.0, 44.847]], "sites_fractional": [["Ga", 0.9908, 0.4913, 0.6255], ["Ga", 0.1655, 0.832, 0.6253], ["Ga", 0.0049, 0.0018, 0.6278], ["Ga", 0.1681, 0.3313, 0.6245], ["Ga", 0.3371, 0.6608, 0.6278], ["Ga", 0.3346, 0.165, 0.6254], ["Ga", 0.4982, 0.4937, 0.6239], ["Ga", 0.6629, 0.8327, 0.6258], ["Ga", 0.4964, 0.9978, 0.6255], ["Ga", 0.6622, 0.3331, 0.6223], ["Ga", 0.8279, 0.6707, 0.6255], ["Ga", 0.8283, 0.1638, 0.6263], ["N", 0.166, 0.6606, 0.6143], ["N", 0.3311, 0.9964, 0.6107], ["N", 0.167, 0.1644, 0.6113], ["N", 0.3328, 0.4981, 0.6107], ["N", 0.496, 0.8297, 0.6115], ["N", 0.4957, 0.3289, 0.609], ["N", 0.661, 0.6663, 0.611], ["N", 0.8349, 0.9988, 0.6132], ["N", 0.6643, 0.1645, 0.6105], ["N", 0.8321, 0.5052, 0.6108], ["N", 0.9994, 0.8341, 0.6117], ["N", 0.9978, 0.3277, 0.6118], ["Ga", 0.1673, 0.6659, 0.5689], ["Ga", 0.3335, 1.0, 0.5677], ["Ga", 0.1667, 0.1659, 0.5679], ["Ga", 0.3334, 0.5003, 0.5676], ["Ga", 0.4991, 0.8326, 0.568], ["Ga", 0.4989, 0.3324, 0.5666], ["Ga", 0.666, 0.6668, 0.5676], ["Ga", 0.8342, 0.0001, 0.5686], ["Ga", 0.6662, 0.1658, 0.5674], ["Ga", 0.8335, 0.5016, 0.5675], ["Ga", 1.0, 0.834, 0.5681], ["Ga", 0.9995, 0.3321, 0.5679], ["N", 0.0, 0.5, 0.5534], ["N", 0.1667, 0.8333, 0.5534], ["N", 0.0, 0.0, 0.5534], ["N", 0.1667, 0.3333, 0.5534], ["N", 0.3333, 0.6667, 0.5534], ["N", 0.3333, 0.1667, 0.5534], ["N", 0.5, 0.5, 0.5534], ["N", 0.6667, 0.8333, 0.5534], ["N", 0.5, 0.0, 0.5534], ["N", 0.6667, 0.3333, 0.5534], ["N", 0.8333, 0.6667, 0.5534], ["N", 0.8333, 0.1667, 0.5534], ["Ga", 0.0, 0.5, 0.5098], ["Ga", 0.1667, 0.8333, 0.5098], ["Ga", 0.0, 0.0, 0.5098], ["Ga", 0.1667, 0.3333, 0.5098], ["Ga", 0.3333, 0.6667, 0.5098], ["Ga", 0.3333, 0.1667, 0.5098], ["Ga", 0.5, 0.5, 0.5098], ["Ga", 0.6667, 0.8333, 0.5098], ["Ga", 0.5, 0.0, 0.5098], ["Ga", 0.6667, 0.3333, 0.5098], ["Ga", 0.8333, 0.6667, 0.5098], ["Ga", 0.8333, 0.1667, 0.5098], ["N", 0.1667, 0.6667, 0.4955], ["N", 0.3333, 1.0, 0.4955], ["N", 0.1667, 0.1667, 0.4955], ["N", 0.3333, 0.5, 0.4955], ["N", 0.5, 0.8333, 0.4955], ["N", 0.5, 0.3333, 0.4955], ["N", 0.6667, 0.6667, 0.4955], ["N", 0.8333, 1.0, 0.4955], ["N", 0.6667, 0.1667, 0.4955], ["N", 0.8333, 0.5, 0.4955], ["N", 0.0, 0.8333, 0.4955], ["N", 1.0, 0.3333, 0.4955], ["Ga", 0.1667, 0.6667, 0.4519], ["Ga", 0.3333, 1.0, 0.4519], ["Ga", 0.1667, 0.1667, 0.4519], ["Ga", 0.3333, 0.5, 0.4519], ["Ga", 0.5, 0.8333, 0.4519], ["Ga", 0.5, 0.3333, 0.4519], ["Ga", 0.6667, 0.6667, 0.4519], ["Ga", 0.8333, 1.0, 0.4519], ["Ga", 0.6667, 0.1667, 0.4519], ["Ga", 0.8333, 0.5, 0.4519], ["Ga", 0.0, 0.8333, 0.4519], ["Ga", 1.0, 0.3333, 0.4519], ["N", 0.0, 0.5, 0.4376], ["N", 0.1667, 0.8333, 0.4376], ["N", 0.0, 0.0, 0.4376], ["N", 0.1667, 0.3333, 0.4376], ["N", 0.3333, 0.6667, 0.4376], ["N", 0.3333, 0.1667, 0.4376], ["N", 0.5, 0.5, 0.4376], ["N", 0.6667, 0.8333, 0.4376], ["N", 0.5, 0.0, 0.4376], ["N", 0.6667, 0.3333, 0.4376], ["N", 0.8333, 0.6667, 0.4376], ["N", 0.8333, 0.1667, 0.4376], ["Ga", 0.0, 0.5, 0.394], ["Ga", 0.1667, 0.8333, 0.394], ["Ga", 0.0, 0.0, 0.394], ["Ga", 0.1667, 0.3333, 0.394], ["Ga", 0.3333, 0.6667, 0.394], ["Ga", 0.3333, 0.1667, 0.394], ["Ga", 0.5, 0.5, 0.394], ["Ga", 0.6667, 0.8333, 0.394], ["Ga", 0.5, 0.0, 0.394], ["Ga", 0.6667, 0.3333, 0.394], ["Ga", 0.8333, 0.6667, 0.394], ["Ga", 0.8333, 0.1667, 0.394], ["N", 0.1667, 0.6667, 0.3797], ["N", 0.3333, 1.0, 0.3797], ["N", 0.1667, 0.1667, 0.3797], ["N", 0.3333, 0.5, 0.3797], ["N", 0.5, 0.8333, 0.3797], ["N", 0.5, 0.3333, 0.3797], ["N", 0.6667, 0.6667, 0.3797], ["N", 0.8333, 1.0, 0.3797], ["N", 0.6667, 0.1667, 0.3797], ["N", 0.8333, 0.5, 0.3797], ["N", 0.0, 0.8333, 0.3797], ["N", 1.0, 0.3333, 0.3797], ["H", 0.3333, 1.0, 0.357], ["H", 0.1667, 0.1667, 0.357], ["H", 0.3333, 0.5, 0.357], ["H", 0.5, 0.8333, 0.357], ["H", 0.6667, 0.6667, 0.357], ["H", 0.6667, 0.1667, 0.357], ["H", 0.8333, 0.5, 0.357], ["H", 0.0, 0.8333, 0.357], ["H", 1.0, 0.3333, 0.357], ["Ga", 0.0045, 0.507, 0.9996], ["Ga", 0.1632, 0.8402, 0.0006], ["Ga", 0.9984, 0.003, 0.0005], ["Ga", 0.1763, 0.3353, 0.9985], ["Ga", 0.3354, 0.6674, 0.0], ["Ga", 0.3435, 0.1705, 0.0001], ["Ga", 0.5024, 0.5044, 0.0006], ["Ga", 0.6664, 0.8337, 0.0011], ["Ga", 0.501, 0.9986, 0.0018], ["Ga", 0.6714, 0.3315, 0.9997], ["Ga", 0.8314, 0.6687, 0.9974], ["Ga", 0.8349, 0.1683, 0.0013], ["N", 0.1703, 0.6741, 0.0136], ["N", 0.3331, 0.001, 0.0147], ["N", 0.172, 0.167, 0.0133], ["N", 0.3354, 0.5024, 0.0152], ["N", 0.4995, 0.8324, 0.0149], ["N", 0.5073, 0.3388, 0.0142], ["N", 0.6692, 0.6678, 0.0149], ["N", 0.8336, 0.002, 0.0152], ["N", 0.6684, 0.1661, 0.0158], ["N", 0.835, 0.5031, 0.013], ["N", 0.9946, 0.834, 0.0144], ["N", 0.0074, 0.3388, 0.0125], ["Ga", 0.1676, 0.6679, 0.0574], ["Ga", 0.3329, 0.0001, 0.058], ["Ga", 0.1676, 0.1669, 0.0573], ["Ga", 0.3337, 0.5003, 0.058], ["Ga", 0.4998, 0.8328, 0.0581], ["Ga", 0.5014, 0.3346, 0.0576], ["Ga", 0.6674, 0.6665, 0.0578], ["Ga", 0.8332, 1.0, 0.0582], ["Ga", 0.667, 0.1668, 0.0584], ["Ga", 0.8331, 0.5009, 0.0571], ["Ga", 0.9982, 0.8327, 0.0577], ["Ga", 0.0018, 0.3346, 0.0571], ["N", 0.0, 0.5, 0.0722], ["N", 0.1667, 0.8333, 0.0722], ["N", 0.0, 0.0, 0.0722], ["N", 0.1667, 0.3333, 0.0722], ["N", 0.3333, 0.6667, 0.0722], ["N", 0.3333, 0.1667, 0.0722], ["N", 0.5, 0.5, 0.0722], ["N", 0.6667, 0.8333, 0.0722], ["N", 0.5, 0.0, 0.0722], ["N", 0.6667, 0.3333, 0.0722], ["N", 0.8333, 0.6667, 0.0722], ["N", 0.8333, 0.1667, 0.0722], ["Ga", 0.0, 0.5, 0.1158], ["Ga", 0.1667, 0.8333, 0.1158], ["Ga", 0.0, 0.0, 0.1158], ["Ga", 0.1667, 0.3333, 0.1158], ["Ga", 0.3333, 0.6667, 0.1158], ["Ga", 0.3333, 0.1667, 0.1158], ["Ga", 0.5, 0.5, 0.1158], ["Ga", 0.6667, 0.8333, 0.1158], ["Ga", 0.5, 0.0, 0.1158], ["Ga", 0.6667, 0.3333, 0.1158], ["Ga", 0.8333, 0.6667, 0.1158], ["Ga", 0.8333, 0.1667, 0.1158], ["N", 0.1667, 0.6667, 0.1301], ["N", 0.3333, 1.0, 0.1301], ["N", 0.1667, 0.1667, 0.1301], ["N", 0.3333, 0.5, 0.1301], ["N", 0.5, 0.8333, 0.1301], ["N", 0.5, 0.3333, 0.1301], ["N", 0.6667, 0.6667, 0.1301], ["N", 0.8333, 1.0, 0.1301], ["N", 0.6667, 0.1667, 0.1301], ["N", 0.8333, 0.5, 0.1301], ["N", 0.0, 0.8333, 0.1301], ["N", 1.0, 0.3333, 0.1301], ["Ga", 0.1667, 0.6667, 0.1737], ["Ga", 0.3333, 1.0, 0.1737], ["Ga", 0.1667, 0.1667, 0.1737], ["Ga", 0.3333, 0.5, 0.1737], ["Ga", 0.5, 0.8333, 0.1737], ["Ga", 0.5, 0.3333, 0.1737], ["Ga", 0.6667, 0.6667, 0.1737], ["Ga", 0.8333, 1.0, 0.1737], ["Ga", 0.6667, 0.1667, 0.1737], ["Ga", 0.8333, 0.5, 0.1737], ["Ga", 0.0, 0.8333, 0.1737], ["Ga", 1.0, 0.3333, 0.1737], ["N", 0.0, 0.5, 0.188], ["N", 0.1667, 0.8333, 0.188], ["N", 0.0, 0.0, 0.188], ["N", 0.1667, 0.3333, 0.188], ["N", 0.3333, 0.6667, 0.188], ["N", 0.3333, 0.1667, 0.188], ["N", 0.5, 0.5, 0.188], ["N", 0.6667, 0.8333, 0.188], ["N", 0.5, 0.0, 0.188], ["N", 0.6667, 0.3333, 0.188], ["N", 0.8333, 0.6667, 0.188], ["N", 0.8333, 0.1667, 0.188], ["Ga", 0.0, 0.5, 0.2316], ["Ga", 0.1667, 0.8333, 0.2316], ["Ga", 0.0, 0.0, 0.2316], ["Ga", 0.1667, 0.3333, 0.2316], ["Ga", 0.3333, 0.6667, 0.2316], ["Ga", 0.3333, 0.1667, 0.2316], ["Ga", 0.5, 0.5, 0.2316], ["Ga", 0.6667, 0.8333, 0.2316], ["Ga", 0.5, 0.0, 0.2316], ["Ga", 0.6667, 0.3333, 0.2316], ["Ga", 0.8333, 0.6667, 0.2316], ["Ga", 0.8333, 0.1667, 0.2316], ["N", 0.1667, 0.6667, 0.2459], ["N", 0.3333, 1.0, 0.2459], ["N", 0.1667, 0.1667, 0.2459], ["N", 0.3333, 0.5, 0.2459], ["N", 0.5, 0.8333, 0.2459], ["N", 0.5, 0.3333, 0.2459], ["N", 0.6667, 0.6667, 0.2459], ["N", 0.8333, 1.0, 0.2459], ["N", 0.6667, 0.1667, 0.2459], ["N", 0.8333, 0.5, 0.2459], ["N", 0.0, 0.8333, 0.2459], ["N", 1.0, 0.3333, 0.2459], ["H", 0.3333, 1.0, 0.2687], ["H", 0.1667, 0.1667, 0.2687], ["H", 0.3333, 0.5, 0.2687], ["H", 0.5, 0.8333, 0.2687], ["H", 0.6667, 0.6667, 0.2687], ["H", 0.6667, 0.1667, 0.2687], ["H", 0.8333, 0.5, 0.2687], ["H", 0.0, 0.8333, 0.2687], ["H", 1.0, 0.3333, 0.2687], ["Hf", 0.3716, 0.3125, 0.9315], ["O", 0.6814, 0.2903, 0.9596], ["O", 0.9885, 0.7102, 0.7746], ["Be", 0.797, 0.0214, 0.8859], ["Be", 0.513, 0.9771, 0.9293], ["O", 0.979, 0.2311, 0.7138], ["Be", 0.3908, 0.5865, 0.7947], ["Be", 0.8207, 0.1786, 0.7051], ["O", 0.5076, 0.9094, 0.7638], ["Be", 0.5127, 0.74, 0.6889], ["O", 0.3214, 0.0401, 0.7738], ["Be", 0.636, 0.8397, 0.9275], ["O", 0.9084, 0.5909, 0.9116], ["O", 0.8516, 0.47, 0.7492], ["Be", 0.5449, 0.1207, 0.8806], ["Be", 0.5333, 0.9517, 0.7292], ["Hf", 0.0658, 0.6215, 0.7466], ["O", 0.4367, 0.6273, 0.7613], ["Be", 0.3569, 0.4474, 0.6794], ["O", 0.6623, 0.3439, 0.6627], ["O", 0.897, 0.0065, 0.8124], ["O", 0.4953, 0.0091, 0.9617], ["O", 0.186, 0.1749, 0.808], ["Be", 0.7775, 0.6546, 0.8361], ["O", 0.2528, 0.1687, 0.9051], ["Be", 0.5274, 0.1603, 0.949], ["O", 0.5494, 0.1198, 0.9147], ["O", 0.3389, 0.3969, 0.713], ["Be", 0.6216, 0.2077, 0.7294], ["Be", 0.8654, 0.0402, 0.9461], ["Be", 0.6796, 0.7298, 0.8785], ["O", 0.6625, 0.8125, 0.9613], ["O", 0.7789, 0.1551, 0.667], ["O", 0.4797, 0.9767, 0.8648], ["Be", 0.6531, 0.6693, 0.9487], ["Be", 0.9318, 0.3346, 0.8852], ["O", 0.3745, 0.4511, 0.808], ["Hf", 0.7212, 0.448, 0.8866], ["Be", 0.5008, 0.565, 0.8981], ["O", 0.7323, 0.8897, 0.8645], ["O", 0.8274, 0.5619, 0.8207], ["Hf", 0.7345, 0.4239, 0.7841], ["Be", 0.6268, 0.9022, 0.7811], ["O", 0.7391, 0.7452, 0.8179], ["Be", 0.0113, 0.3841, 0.7942], ["Be", 0.4578, 0.1963, 0.7729], ["O", 0.2005, 0.7098, 0.9188], ["Hf", 0.1995, 0.9954, 0.8222], ["O", 0.5158, 0.6437, 0.8671], ["O", 0.8965, 0.4475, 0.8649], ["O", 0.493, 0.4631, 0.6642], ["Be", 0.7644, 0.9233, 0.7297], ["O", 0.1491, 0.2474, 0.7513], ["Hf", 0.3328, 0.0088, 0.6921], ["Be", 0.4262, 0.3598, 0.7957], ["O", 0.2911, 0.8744, 0.8144], ["O", 0.9386, 0.44, 0.6647], ["O", 0.6247, 0.8998, 0.815], ["O", 0.326, 0.639, 0.959], ["Be", 0.2358, 0.3498, 0.8233], ["Be", 0.0637, 0.3199, 0.743], ["O", 0.3444, 0.1529, 0.6659], ["Be", 0.4939, 0.2407, 0.8402], ["Be", 0.7851, 0.4649, 0.7187], ["Be", 0.225, 0.418, 0.8855], ["O", 0.1482, 0.5977, 0.7054], ["O", 0.4281, 0.787, 0.7137], ["O", 0.7734, 0.9849, 0.9181], ["Be", 0.1134, 0.1377, 0.7769], ["O", 0.2411, 0.3526, 0.9595], ["Be", 0.1923, 0.9986, 0.7481], ["O", 0.9842, 0.0061, 0.959], ["O", 0.0593, 0.9863, 0.7662], ["O", 0.8731, 0.3762, 0.8041], ["Hf", 0.9901, 0.8189, 0.6937], ["Hf", 0.0945, 0.6278, 0.8791], ["Be", 0.2423, 0.1785, 0.871], ["Be", 0.0468, 0.9214, 0.9439], ["O", 0.4245, 0.3289, 0.7615], ["O", 0.1697, 0.8651, 0.8704], ["O", 0.2032, 0.3369, 0.6652], ["O", 0.6365, 0.4485, 0.7124], ["O", 0.608, 0.2672, 0.8635], ["O", 0.6381, 0.6993, 0.9137], ["Be", 0.6453, 0.9995, 0.6777], ["O", 0.0114, 0.5506, 0.9592], ["Be", 0.7775, 0.3111, 0.6748], ["Be", 0.5886, 0.4128, 0.6797], ["O", 0.9895, 0.8582, 0.9128], ["Hf", 0.541, 0.5389, 0.739], ["Be", 0.2449, 0.7145, 0.8239], ["O", 0.3621, 0.6787, 0.8153], ["Be", 0.7766, 0.2391, 0.9434], ["O", 0.8902, 0.1755, 0.8728], ["O", 0.8204, 0.7255, 0.6647], ["O", 0.0858, 0.0396, 0.8614], ["Be", 0.9152, 0.4824, 0.8308], ["Be", 0.8865, 0.7107, 0.9257], ["Be", 0.9154, 0.4802, 0.9329], ["O", 0.6499, 0.8534, 0.6675], ["O", 0.3439, 0.4838, 0.9111], ["O", 0.5462, 0.4271, 0.9049], ["O", 0.404, 0.1924, 0.96], ["O", 0.4891, 0.8351, 0.9187], ["O", 0.5031, 0.5274, 0.9591], ["O", 0.2895, 0.729, 0.8621], ["O", 0.16, 0.845, 0.6666], ["O", 0.4908, 0.9813, 0.6665], ["O", 0.8384, 0.1578, 0.9602], ["Be", 0.3426, 0.7262, 0.9304], ["Be", 0.1128, 0.7036, 0.946], ["O", 0.0053, 0.8323, 0.8204], ["O", 0.7416, 0.8872, 0.7626], ["Be", 0.0133, 0.5505, 0.6882], ["O", 0.6965, 0.589, 0.7678], ["O", 0.3437, 0.1444, 0.85], ["O", 0.8495, 0.338, 0.9162], ["O", 0.595, 0.6799, 0.7061], ["Hf", 0.4973, 0.7994, 0.8494], ["Hf", 0.1307, 0.1933, 0.6975], ["O", 0.0665, 0.4385, 0.7615], ["Be", 0.3989, 0.7461, 0.7523], ["O", 0.0756, 0.6229, 0.8278], ["Hf", 0.8725, 0.8192, 0.783], ["Hf", 0.0079, 0.1539, 0.8409], ["O", 0.1029, 0.4495, 0.8865], ["O", 0.6079, 0.2414, 0.7617], ["Be", 0.731, 0.774, 0.6864], ["O", 0.2585, 0.7446, 0.7626], ["O", 0.7591, 0.2863, 0.7098], ["O", 0.0831, 0.3324, 0.8159], ["O", 0.8521, 0.8686, 0.712], ["O", 0.5214, 0.3032, 0.8081], ["O", 0.1199, 0.8387, 0.9595], ["O", 0.2207, 0.3129, 0.8599], ["O", 0.3672, 0.6318, 0.6697], ["O", 0.1551, 0.8763, 0.7229], ["Be", 0.2987, 0.6706, 0.6966], ["Be", 0.343, 0.8971, 0.7798], ["Be", 0.0807, 0.9258, 0.8843], ["Be", 0.302, 0.2809, 0.7391], ["Be", 0.7546, 0.8911, 0.828], ["O", 0.6963, 0.0108, 0.7144], ["O", 0.7495, 0.6289, 0.8695], ["O", 0.4919, 0.0669, 0.72], ["O", 0.8006, 0.6704, 0.9558], ["Be", 0.3444, 0.5137, 0.9488], ["O", 0.2515, 0.1283, 0.7216], ["Be", 0.9972, 0.6932, 0.8102], ["O", 0.0389, 0.0242, 0.6701], ["O", 0.931, 0.6129, 0.7049], ["Be", 0.3184, 0.8849, 0.866]]}, "definitions": "The barrier for holes is the channel's valence edge less the insulator's, and that for electrons is the insulator's conduction edge less the channel's. By our own rule, the glass's valence edge passes over one filled level for every 20 anions, which in oxides usually puts it 0.2 to 0.7 eV under the highest, and with nitrogen can put it further. Its conduction edge passes over up to as many empty levels that are spread over fewer than ten atoms.", "run_times": ["r²SCAN and HSE06 on the channel's crystal (4 atoms): 11 s on 16 vCPUs (Intel Xeon).", "melt, quench and vibrations of the glass with PET-MAD, 6 runs (132 atoms): 2,787 to 2,950 s each on 4 vCPUs (AMD EPYC).", "r²SCAN relaxation of the glass in the DFT code, 6 runs (132 atoms): 144 to 952 s each on 16 vCPUs (AMD EPYC, Intel Xeon).", "levels of the glass in the DFT code, once with HSE06 and twice with dielectric-dependent PBE0, 6 runs (132 atoms): 293 to 838 s each on 16 vCPUs (AMD EPYC, Intel Xeon).", "melt and quench of the insulator on the channel with PET-MAD, 10 runs (320 atoms): 1,112 to 2,140 s each on 16 vCPUs (AMD EPYC, Intel Xeon).", "r²SCAN relaxation of the stack in the DFT code, 10 runs (410 atoms): 346 to 1,168 s each on 16 vCPUs (AMD EPYC, Intel Xeon)."]}